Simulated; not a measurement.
{"title": "Sc in place of In, by its depth in InN(10-10)", "sort": "surface segregation", "process": "epitaxy on InN from the vapour, or its doping, pretreatment or contamination", "equation": "Sc (deep) + In (shallow) → Sc (shallow) + In (deep)", "surface": "InN(10-10): the unreconstructed m-plane. It is clean.", "series": [{"series": "surface segregation, as the crystal changes (dopant: Sc; its sublattice: cation sites; face: (10-10); cover: none)", "what_changes": "the crystal", "here": "InN"}, {"series": "surface segregation, as the dopant changes (its sublattice: cation sites; crystal: InN; face: (10-10); cover: none)", "what_changes": "the dopant", "here": "Sc"}, {"series": "surface segregation, as the face changes (dopant: Sc; its sublattice: cation sites; crystal: InN; cover: none)", "what_changes": "the face", "here": "(10-10)"}], "method": {"slab": "The slab has 10 atomic layers, and was built at the bulk's r²SCAN+rVV10 lattice constants. Its lowest two layers are held, as is the underside's ending of H. The top's reconstruction and cover were chosen, and weren't tested against others. The dopant was relaxed from the lattice's sites. No other form, such as an interstitial, was searched for. For this record DFT relaxed all but the 48 held atoms of the slab's 176 (In₇₉ScN₈₀H₁₆), in a periodic cell of 14.15 by 11.41 Å at 90° (1.61 nm²) that is 27.5 Å high.", "dft": "Plane-wave PAW DFT in our DFT code, with a cutoff of 510 eV (around which the plane waves fade out), a 2×2 mesh of k-points shifted from Γ by 0.5 and 0.5 of a step, Gaussian smearing of 0.02 eV and a dipole correction. Structures were converged on r²SCAN+rVV10's own forces, to 0.03 eV/Å unless a doubt says otherwise, by our optimiser, in which a learned potential only chooses the next point. Each energy is then a single point with a search for lower electronic states, magnetic ones included. The values in HSE06-D3(BJ), rev-vdW-DF2 and RPBE are such single points on r²SCAN+rVV10's structures, and not those methods' own minima or saddles. RPBE has no dispersion term, so can put a state that dispersion binds, as it does a large adsorbed molecule, far too high.", "search": "Each slab was relaxed by DFT from the built lattice, with no search for rebuilt forms, so a lower form may exist."}, "known_errors": ["This sort of step missed our check against measurements. Against 6 measured segregation enthalpies on Si(001) and Ge(001), r²SCAN+rVV10 was off by 0.29 eV on average (53% of their mean size), and too low in 4. On the same structures the error was 0.30 eV (53%) in HSE06-D3(BJ), 0.26 eV (47%) in rev-vdW-DF2, 0.28 eV (51%) in RPBE. Of 9 differences over 0.3 eV between those cases, r²SCAN+rVV10 had the right sign in 8, and was off by 0.39 eV (72%) on average. The references are all one laboratory's, from growth that may not have reached equilibrium, and no compound was checked.", "On our structures, mostly of non-metals, VASP's single points repeated 133 of r²SCAN+rVV10's barriers to 0.008 eV on average (1% of their mean size), and 159 reaction energies to 0.012 eV (1%). A finer k-mesh moved such values by under 0.01 eV on average (under 1%), and by 0.17 eV at most.", "Segregation energies can depend more on the k-mesh than that average, where the dopant gives a carrier. A dopant can also give its carrier to the surface's own states, and its energy then needn't have levelled off by the deep reference's layer.", "Energies are electronic ones, extrapolated to no smearing, with no zero-point, thermal or entropy terms and no spin–orbit coupling. They hold for this slab and coverage, and the slab's size wasn't varied for this case."], "values": [{"quantity": "segregation energy to the top atomic layer", "definition": "The neutral slab's energy with the Sc atom there, less that with it in the sixth atomic layer, so it's negative where the shallower site is favoured. There is one Sc atom to 161 Å² of the face, so neither state is the dilute bulk's.", "eV": {"r²SCAN+rVV10": 0.01, "HSE06-D3(BJ)": 0.11, "rev-vdW-DF2": 0.08, "RPBE": 0.09}, "agreement": "The slab's 3 methods with dispersion agree on the sign, and span 0.10 eV."}, {"quantity": "segregation energy to the second atomic layer", "definition": "As for the value before, at this site.", "eV": {"r²SCAN+rVV10": -0.16, "HSE06-D3(BJ)": -0.14, "rev-vdW-DF2": -0.15, "RPBE": -0.09}, "agreement": "The slab's 3 methods with dispersion agree on the sign, and span 0.02 eV, or 12% of r²SCAN+rVV10's value. RPBE, without dispersion, has the same sign as r²SCAN+rVV10."}, {"quantity": "segregation energy to the third atomic layer", "definition": "As for the value before, at this site.", "eV": {"r²SCAN+rVV10": 0.05, "HSE06-D3(BJ)": 0.06, "rev-vdW-DF2": 0.05, "RPBE": 0.04}, "agreement": "The slab's 3 methods with dispersion agree on the sign, and span 0.01 eV. RPBE, without dispersion, has the same sign as r²SCAN+rVV10."}, {"quantity": "segregation energy to the fourth atomic layer", "definition": "As for the value before, at this site.", "eV": {"r²SCAN+rVV10": 0.02, "HSE06-D3(BJ)": 0.01, "rev-vdW-DF2": 0.02, "RPBE": 0.01}, "agreement": "The slab's 3 methods with dispersion agree on the sign, and span 0.01 eV."}], "states": {"about": "All of these are r²SCAN+rVV10's, unless a key names another method. An atom's number is its place in the cell, and a bonded neighbour is any atom within about 1.3 times the sum of the covalent radii, which at a saddle can be a mere contact. A slab's gap and edges are those of the whole thin slab at its k-points, surface states and underside included, so they aren't the material's own. Those points omit Γ, so they can overstate even the slab's gap, and serve only to compare states. The dipole is the whole cell's, and is positive where its positive end is on top.", "each": [{"state": "Sc in the top atomic layer", "formula": "In₇₉ScN₈₀H₁₆", "forms_relaxed_by_dft": 1, "bonded_neighbours_Å": {"Sc2": "N6 1.93, N23 2.08, N22 2.08"}, "bader_charges_e": {"Sc2": 1.86}, "gap_eV": {"r²SCAN+rVV10": 1.17, "HSE06-D3(BJ)": 1.76}, "band_edges_from_the_vacuum_eV": {"r²SCAN+rVV10": {"highest_filled": -5.22, "lowest_empty": -4.05}, "HSE06-D3(BJ)": {"highest_filled": -5.53, "lowest_empty": -3.77}}, "dipole_e_Å": 0.75, "positions_Å": "Sc2 5.31 2.80 20.89; N6 5.31 4.72 20.78; N22 3.58 2.15 19.93; N23 7.03 2.15 19.93"}, {"state": "Sc in the second atomic layer", "formula": "In₇₉ScN₈₀H₁₆", "forms_relaxed_by_dft": 1, "bonded_neighbours_Å": {"Sc18": "N13 2.03, N14 2.03, N22 2.12, N46 2.17"}, "bader_charges_e": {"Sc18": 1.9}, "gap_eV": {"r²SCAN+rVV10": 1.15, "HSE06-D3(BJ)": 1.75}, "band_edges_from_the_vacuum_eV": {"r²SCAN+rVV10": {"highest_filled": -5.42, "lowest_empty": -4.28}, "HSE06-D3(BJ)": {"highest_filled": -5.74, "lowest_empty": -3.99}}, "dipole_e_Å": 0.54, "positions_Å": "N13 1.82 -0.69 20.83; N14 5.25 -0.69 20.84; Sc18 3.54 -0.02 19.98; N22 3.54 2.10 19.89; N46 3.54 -0.69 17.92"}, {"state": "Sc in the third atomic layer", "formula": "In₇₉ScN₈₀H₁₆", "forms_relaxed_by_dft": 1, "bonded_neighbours_Å": {"Sc34": "N54 2.09, N53 2.09, N38 2.09, N22 2.15"}, "bader_charges_e": {"Sc34": 1.91}, "gap_eV": {"r²SCAN+rVV10": 1.15, "HSE06-D3(BJ)": 1.74}, "band_edges_from_the_vacuum_eV": {"r²SCAN+rVV10": {"highest_filled": -5.45, "lowest_empty": -4.3}, "HSE06-D3(BJ)": {"highest_filled": -5.77, "lowest_empty": -4.03}}, "dipole_e_Å": 0.51, "positions_Å": "N22 3.54 2.14 19.86; Sc34 3.54 2.82 17.82; N38 3.54 4.91 17.88; N53 1.81 2.16 16.86; N54 5.27 2.16 16.86"}, {"state": "Sc in the fourth atomic layer", "formula": "In₇₉ScN₈₀H₁₆", "forms_relaxed_by_dft": 1, "bonded_neighbours_Å": {"Sc50": "N47 2.09, N46 2.09, N78 2.11, N54 2.11"}, "bader_charges_e": {"Sc50": 1.91}, "gap_eV": {"r²SCAN+rVV10": 1.14, "HSE06-D3(BJ)": 1.73}, "band_edges_from_the_vacuum_eV": {"r²SCAN+rVV10": {"highest_filled": -5.45, "lowest_empty": -4.31}, "HSE06-D3(BJ)": {"highest_filled": -5.77, "lowest_empty": -4.03}}, "dipole_e_Å": 0.51, "positions_Å": "N46 3.58 -0.69 17.85; N47 7.03 -0.69 17.85; Sc50 5.31 -0.03 16.86; N54 5.31 2.08 16.84; N78 5.31 -0.69 14.86"}, {"state": "Sc in the sixth atomic layer", "formula": "In₇₉ScN₈₀H₁₆", "forms_relaxed_by_dft": 1, "bonded_neighbours_Å": {"Sc82": "N110 2.10, N78 2.10, N77 2.10, N86 2.11"}, "bader_charges_e": {"Sc82": 1.92}, "gap_eV": {"r²SCAN+rVV10": 1.13, "HSE06-D3(BJ)": 1.72}, "band_edges_from_the_vacuum_eV": {"r²SCAN+rVV10": {"highest_filled": -5.44, "lowest_empty": -4.31}, "HSE06-D3(BJ)": {"highest_filled": -5.75, "lowest_empty": -4.04}}, "dipole_e_Å": 0.52, "positions_Å": "N77 1.81 -0.69 14.78; N78 5.26 -0.69 14.78; Sc82 3.54 -0.03 13.79; N86 3.54 2.07 13.77; N110 3.54 -0.69 11.80"}]}, "run_times": ["r²SCAN+rVV10 relaxation in our DFT code, with the learned potential PET-MAD choosing the steps, 5 runs (176 atoms): 142 to 556 s each on 16 vCPUs (AMD EPYC, Intel Xeon).", "r²SCAN+rVV10 single point in our DFT code, with a search for lower electronic states, 5 runs (176 atoms): 311 to 1,568 s each on 16 vCPUs (AMD EPYC, Intel Xeon).", "rev-vdW-DF2 single point in our DFT code, with a search for lower electronic states, 5 runs (176 atoms): 284 to 877 s each on 16 vCPUs (AMD EPYC, Intel Xeon).", "RPBE single point in our DFT code, with a search for lower electronic states, 5 runs (176 atoms): 178 to 658 s each on 16 vCPUs (AMD EPYC, AMD EPYC 9755, Intel Xeon).", "HSE06-D3(BJ) single point in our DFT code, with a search for lower electronic states, 5 runs (176 atoms): 39 to 40 s each on one H100."]}